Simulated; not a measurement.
{"formula": "Sn2H3CPO3Cl2", "space_group": "P-1", "property": "Bader charges", "method": {"name": "r²SCAN+rVV10, with Bader's analysis of the density", "program": "our DFT code", "known_error": "In our tests on over 100 crystals, our DFT code's and VASP's mean charges of an element differed by 0.01 e in the median, and by about 0.3 e at most, in perchlorates, where our DFT code's match a calculation with all the electrons."}, "notes": ["A Bader charge is not an oxidation state: in a salt it's usually smaller, and in an alloy it also counts how the atoms share the space.", "Our own script averages the atoms' charges, and gives any maximum of the density on a bond between two like atoms of a non-metal or metalloid to those atoms.", "The values leave out spin–orbit coupling.", "The remaining notes are on the crystal's structure and ground state.", "The gap in r²SCAN+rVV10 is typically 20 to 30% too narrow, by our tests."], "values": {"mean_charges_e": {"Sn": 1.43, "H": 0.08, "C": -0.79, "P": 3.66, "O": -1.53, "Cl": -0.68}, "mean_basin_volumes_Å3": {"Sn": 23.9, "H": 6.0, "C": 12.3, "P": 3.4, "O": 15.4, "Cl": 31.3}}, "structure": {"cell": {"a": 4.698, "b": 6.06, "c": 13.56, "alpha": 80.92, "beta": 88.99, "gamma": 89.78}, "sites": [["Sn", "2i", 0.1853, 0.4382, 0.3664], ["Sn", "2i", 0.2114, 0.7573, 0.0688], ["H", "2i", 0.0296, 0.9669, 0.7137], ["H", "2i", 0.3541, -0.0123, 0.6431], ["H", "2i", 0.3454, 0.8453, 0.7696], ["C", "2i", 0.2602, 0.9843, 0.7174], ["P", "2i", 0.3293, 0.2406, 0.7602], ["O", "2i", 0.2052, 0.2334, 0.866], ["O", "2i", 0.2201, 0.436, 0.685], ["O", "2i", 0.3428, 0.7265, 0.2318], ["Cl", "2i", 0.2094, 0.333, 0.1029], ["Cl", "2i", 0.2203, 0.749, 0.4703]], "relaxed_in": "r²SCAN+rVV10", "starting_structure": "a measured one from the Crystallography Open Database"}, "ground_state": {"method": "r²SCAN+rVV10", "program": "our DFT code", "energy_above_hull_meV_per_atom": 0, "magnetic_order": "none"}, "run_times": {"this_property": ["Our DFT code, r²SCAN+rVV10 single point with Bader charges (24 atoms, 96 k-points): 27 s on 16 vCPUs (AMD EPYC)."]}}